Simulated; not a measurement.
{"series": "Pt(CH2)(CH3)(CO)2*, on the clean faces of conductors", "what_changes": "the face", "about": "These values are gathered from the members' own records, and the series may have further members that aren't given here. A pair of members is compared in the methods that have both. The methods disagree on it if two put it in opposite orders, each by more than any stated margin, and it's otherwise too close to tell if one is within that margin. Signs are counted likewise. A percentage is null where the mean size is within the margin. Agreement between methods doesn't show that they're right.", "quantities": [{"quantity": "the energy of Pt(solid) + 4 CH4(g) + 2 H2O(g) → Pt(CH2)(CH3)(CO)2* + 7.5 H2(g), in eV", "methods_and_checks": ["Plane-wave PAW DFT. rev-vdW-DF2 made the structures and vibrations, from starts that learned potentials proposed, and r²SCAN+rVV10, optB88-vdW and RPBE are single points on those structures. optB88-vdW is close kin to rev-vdW-DF2, so their agreement shows little, and RPBE has no dispersion, so it binds large fragments too weakly. A star marks what is adsorbed. Each fragment is alone in its cell on a clean face, where a film that grows is crowded and rough. Energies are electronic, with no zero-point energy unless they say so. Against 9 binding energies of H, O and small molecules on Ru, Rh and Ir, derived from measurements, the mean absolute error was 0.33 eV (29% of the mean size) in rev-vdW-DF2, 0.49 (43%) in r²SCAN+rVV10, 0.33 (29%) in optB88-vdW and 0.29 (25%) in RPBE. In rev-vdW-DF2, all of them were too strong. RPBE's error is mostly that of NH₃ and two alkanes, which it binds too weakly or not at all. In rev-vdW-DF2, 7 differences between them of over 0.2 eV (0.61 on average) were 25% off, and 100% had the right sign. So rev-vdW-DF2 missed our pass mark (0.2 eV and 25%, with differences under 50% off and 85% right in sign). Trends between faces are barely tested. No measured case had a halogen, a precursor or a large ligand, or was on Mo or a compound. In all 26 whole reactions that were checked against tabulated enthalpies (of metal halides, carbonyls and RuO₄), all four methods put the way from the gaseous precursor to the film too far uphill, by a mean 1.6 to 1.9 eV a molecule (47% to 57% of the mean size). Their spread doesn't show this error, and how it's shared among the steps is unknown."], "members": [{"member": "Pt(111)", "note": "It has a ligand that touches its Pt only by another atom than the usual C, which is 2.86 Å away. It is 0.38 eV higher in rev-vdW-DF2 in the lowest pose found with no bond past the usual limit.", "rev-vdW-DF2": 3.69, "r²SCAN+rVV10": 3.8, "optB88-vdW": 3.58, "RPBE": 5.28}, {"member": "PtSi(011)", "rev-vdW-DF2": 4.71, "r²SCAN+rVV10": 5.07, "optB88-vdW": 4.47, "RPBE": 5.74}], "agreement": {"margin": 0.05, "all methods but RPBE": {"on_each_member's_sign": {"agree": 2, "disagree": 0}, "on_each_pair's_order": {"agree": 1, "disagree": 0}}, "all methods": {"on_each_member's_sign": {"agree": 2, "disagree": 0}, "on_each_pair's_order": {"agree": 1, "disagree": 0}}, "r²SCAN+rVV10 against rev-vdW-DF2": {"on_each_member's_sign": {"agree": 2, "disagree": 0}, "on_each_pair's_order": {"agree": 1, "disagree": 0}, "mean_difference": 0.235, "mean_absolute_difference_as_percent_of_the_mean_size": 5.6, "mean_absolute_difference_in_changes_between_members_as_percent_of_their_mean_size": 24.5}, "optB88-vdW against rev-vdW-DF2": {"on_each_member's_sign": {"agree": 2, "disagree": 0}, "on_each_pair's_order": {"agree": 1, "disagree": 0}, "mean_difference": -0.175, "mean_absolute_difference_as_percent_of_the_mean_size": 4.2, "mean_absolute_difference_in_changes_between_members_as_percent_of_their_mean_size": 12.7}, "RPBE against rev-vdW-DF2": {"on_each_member's_sign": {"agree": 2, "disagree": 0}, "on_each_pair's_order": {"agree": 1, "disagree": 0}, "mean_difference": 1.31, "mean_absolute_difference_as_percent_of_the_mean_size": 31.2, "mean_absolute_difference_in_changes_between_members_as_percent_of_their_mean_size": 54.9}}}]}